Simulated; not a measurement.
{"formula": "Sc2PtZn", "space_group": "P4/mmm", "property": "relaxed structure and formation energy", "method": {"name": "r²SCAN", "program": "dft", "known_error": "On alloys and other crystals with few anions or none in our tests, it missed measured formation enthalpies by 0.05 eV per atom and volumes by 1.5% on average. Its competing phases and elements may have used any of our builds. Put on one zero, their energies agreed within 0.13 meV per atom in nine of ten, but about one magnetic run in fifty ended in another state."}, "notes": ["A learned potential took the relaxation's first steps, and DFT finished it. No distortion of lower symmetry was looked for, except any that an order of spins or orbitals brings, so the crystal may be unstable against one.", "The values with spin–orbit coupling rest on a further run, with no atom moved. All the others leave it out.", "The hull is built from a list of measured and predicted phases of these elements, in the same method. Most of those were relaxed by a learned potential and then loosely by DFT, which in a few left the potential's cell as it was.", "In our tests the cohesive energies of 22 transition metals missed by 0.4 eV per atom on average, and a compound carries its elements' errors in proportion.", "The states at the Fermi level are averaged over about 0.1 eV.", "The formation energy is relative to hcp Sc (ferromagnetic in r²SCAN, unlike the real metal; the moments lower that metal by about 40 meV per Sc atom), fcc Pt and hcp Zn."], "caution": "Some of these results are doubtful; see the notes after them.", "values": {"formation_energy_eV_per_atom": -0.891, "energy_above_hull_meV_per_atom": 0, "cohesive_energy_eV_per_atom": 4.69, "band_gap_eV": 0.0, "states_at_fermi_level_per_eV_per_atom": 0.59, "unenhanced_sommerfeld_coefficient_mJ_per_K2_per_mol_of_atoms": 1.38, "density_g_per_cm3": 8.13, "volume_Å3_per_atom": 17.89, "magnetic_order": "none", "formation_energy_with_spin_orbit_eV_per_atom": -0.883, "band_gap_with_spin_orbit_eV": 0.0, "states_at_fermi_level_with_spin_orbit_per_eV_per_atom": 0.59, "dimensions_of_bonding": 3, "is_polar": false, "nearest_neighbours_Å": {"Sc–Pt": 2.85, "Sc–Zn": 2.85}, "neighbours": {"Sc": "4 Pt at 2.85 Å, 4 Zn at 2.85 Å and 6 Sc (4 at 3.28 and 2 at 3.33 Å)", "Pt": "8 Sc at 2.85 Å, 4 Zn at 3.28 Å and 2 Pt at 3.33 Å", "Zn": "8 Sc at 2.85 Å, 4 Pt at 3.28 Å and 2 Zn at 3.33 Å"}, "lowest_mixture_of_other_formulas": [{"formula": "Sc3PtZn2", "space_group": "P-3m1", "share_of_atoms": 0.5, "formation_energy_eV_per_atom": -0.74, "structure_is_from": "Alexandria"}, {"formula": "Sc3Pt2Zn", "space_group": "P-3m1", "share_of_atoms": 0.5, "formation_energy_eV_per_atom": -1.042, "structure_is_by_analogy": true}], "energy_above_that_mixture_meV_per_atom": 0}, "structure": {"cell": {"a": 4.637, "c": 3.329}, "sites": [["Sc", "2e", 0, 0.5, 0.5], ["Pt", "1a", 0, 0, 0], ["Zn", "1c", 0.5, 0.5, 0]], "relaxed_in": "r²SCAN", "before_relaxation": {"source": "a calculated one from the Open Quantum Materials Database", "space_group": "P4/mmm", "cell": {"a": 4.66, "c": 3.348}, "sites": [["Sc", "2e", 0, 0.5, 0.5], ["Pt", "1a", 0, 0, 0], ["Zn", "1c", 0.5, 0.5, 0]]}}, "notes_on_the_results": {"notes": ["Another structure of this formula, one from the Materials Project in space group Fm-3m, lies 1 meV per atom below the crystal, which counts as a tie, and has nearly the same volume.", "No lower state came from starting with parallel spins."]}, "run_times": {"relaxation_and_ground_state": ["The learned potential PET-MAD, first guess at the structure, which DFT may not use (4 atoms): 11 s on 4 vCPUs (AMD EPYC).", "r²SCAN single point, 4 runs (4 atoms): from 6 s (432 k-points, light settings) to 9 s (432 k-points, spin-polarised, light settings) on 4 vCPUs (AMD EPYC), summing to 32 s.", "r²SCAN relaxation (4 atoms, 504 k-points, 5 steps): 11 s on 4 vCPUs (AMD EPYC).", "r²SCAN relaxation (4 atoms, 2,744 k-points, 4 steps): 8 s on 16 vCPUs (AMD EPYC).", "r²SCAN single point with band energies (4 atoms, 588 k-points, bands at 282 k-points): 10 s on 4 vCPUs (AMD EPYC).", "r²SCAN single point with density of states (4 atoms, 2,000 k-points): 17 s on 4 vCPUs (AMD EPYC).", "r²SCAN+SOC single point with density of states (4 atoms, 2,000 k-points): 18 s on 16 vCPUs (AMD EPYC).", "Together these used 12 vCPU-minutes."]}}